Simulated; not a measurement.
{"formula": "K2NpHfO6", "space_group": "Fm-3m", "property": "magnetic ground state among collinear orders", "method": {"name": "r²SCAN+U (U = 1 eV on Np)", "program": "dft", "known_error": "Our tests don't give its error for the magnetic order of a compound of Np or Pu, and it can choose the wrong order, or give one to a crystal that really has none."}, "notes": ["The moments are spins alone, and a site's is that within a sphere whose radius is about 0.4 of its atom's shortest bond.", "The values with spin–orbit coupling rest on a further run, with no atom moved and the spins started along c. All the others leave it out. A small change in an actinide's spin doesn't show that the coupling matters little.", "The moments on neptunium are the spins alone, without the orbital moment, which opposes the spin and is usually as large or larger. The real moments on neptunium, and their order, may be quite different, or they may vanish.", "With spin–orbit coupling a gap in r²SCAN+U is usually too narrow, so it needn't be nearer the real one than the gap without."], "caution": "Some of these results are doubtful; see the notes after them.", "structure": {"cell": {"a": 8.31}, "sites": [["K", "8c", 0.25, 0.25, 0.25], ["Np", "4a", 0, 0, 0], ["Hf", "4b", 0.5, 0.5, 0.5], ["O", "24e", 0.2492, 0, 0]], "relaxed_in": "r²SCAN+U (U = 1 eV on Np)", "starting_structure": "a calculated one from the Alexandria database"}, "values": {"magnetic_order": "antiferromagnetic", "kind_of_order_is_decided_in_this_method": true, "net_moment_μB_per_formula_unit": 0.0, "site_moments_μB": {"Np": [1.05, -1.05], "O": [0.04, -0.04]}, "with_spin_orbit": {"sizes_of_spin_moments_μB": {"Np": 0.97}}, "without_it_on_the_same_k_points": {"sizes_of_spin_moments_μB": {"Np": 1.05}}, "list_of_orders": [{"order": "the ground state's order (spins opposed in half of the Np–Np pairs at 5.88 Å)", "energy_meV_per_magnetic_atom": -3.2}, {"order": "parallel spins", "energy_meV_per_magnetic_atom": 0}, {"order": "spins opposed in 2/3 of the Np–Np pairs at 5.88 Å", "energy_meV_per_magnetic_atom": 0.1}, {"order": "no moments", "energy_meV_per_magnetic_atom": 922}]}, "ground_state": {"method": "r²SCAN+U", "program": "dft", "energy_above_hull_meV_per_atom": 7}, "notes_on_the_results": {"notes": ["By their coarse meshes of k-points, the list's energies can be several meV off.", "Spins are opposed in half of the Np–Np pairs at 5.88 Å and in all at 8.31 Å. The spins form alternating (111) layers, 4.8 Å apart.", "This is the lowest state found from four collinear starts. The list's distances and energies, per Np, are from rougher runs with fewer k-points, on the structure relaxed from parallel spins. With the full k-points, and relaxed only where that promised a gain, this state lies 3.2 meV per Np below parallel spins. Relaxing this order promised next to no gain, so its structure is the one to which the parallel start relaxed. In the list, the state at +922 is a metal.", "The electrons with a U may settle in several states, and this is the lowest that a search found in this cell."]}}